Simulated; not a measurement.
{"subject": "A step of wet etching: the Si–Ge bond of Si(GeH₃)(OH)F–GeH₃, attacked in water by OH⁻, with 3 further water molecules", "context": "The cluster is a free molecule that stands for one site of SiGe, with no lattice to hold it. The etchant is met in TMAH, KOH and ammonia baths. Clusters and etchants are crossed systematically, so this needn't be a workable etch, and one step's rate isn't a film's etch rate.", "cluster_smiles": "O[Si:1](F)([GeH3])[GeH3:2]", "etchant_smiles": "[OH-:3]", "numbered_atoms": "1 is the centre, 2 leaves it, and 3 or an atom like it attacks. Protons on N, O, S and halogens are free to move, so the names are of the starting forms.", "total_charge": -1, "method": {"search": "A learned potential (OrbMol-v2), with a correction for the solvent that we fitted to DFT, searched at random for the complexes, intermediates and saddles, with protons passing directly or by way of the other molecules. It kept only paths on which the named etchant breaks the named bond, though a water may bind the centre too, and which leave the cluster's other bonds whole. So an attack by another of the molecules, on another bond or on a capping group may be faster. Most of that search ran on a quicker network that we taught to copy the potential, which then refined the lowest. All structures are closed shells, so no path by way of radicals, or of the solid's own electrons and holes, was searched.", "structures_and_vibrations": "B3LYP-D4 in PySCF, in a C-PCM continuum of water with SMD's radii (but at least 2 Å for metals), then converged the lowest candidates, followed each saddle downhill to both its ends by relaxations in short steps, and gave the vibrations, by differences of its forces. Its basis is def2-SVP on H to F, and def2-TZVP on heavier atoms without the main groups' f functions, with diffuse functions on N, chalcogens and halogens. Every structure, vibration and energy here is from DFT or beyond. ", "energies": "Final energies are single points by PySCF, in the def2-TZVPD basis with density fitting, in SMD's continuum of water at 25 °C, with SMD18's radii for Br and I and at least 2 Å for each metal. Elements past Kr have def2's scalar-relativistic core potentials, and there is no other relativity, no spin–orbit coupling and no counterpoise correction. The second continuum is C-PCM, with 1.2 times the van der Waals radii (1.32 Å for H, and at least 2.4 Å for metals) and no surface tensions. The values in a vacuum are on the same structures. There most ions with two or more negative charges don't bind their last electrons, which only the basis holds in. CCSD(T) is a composite estimate of its basis limit in a vacuum, with ωB97M-V's solvation energy added: Hartree–Fock in quadruple zeta, MP2's correlation extrapolated from triple and quadruple zeta (both by PySCF), and Psi4's DLPNO-CCSD(T) less its local MP2 in triple zeta, with its normal cut-offs, but for a tight one on pairs and looser ones on triples. The bases are jun-cc-pV(n+d)Z for H, B to F and Al to Cl, cc-pwCVnZ for the d block, and aug-cc-pwCVnZ less its highest diffuse shell for the heavier p block, with core potentials from Cu on. The d block's outer cores and the heavier p block's d shells are correlated, and other cores are frozen. On 14 small reactions of ours, the local approximation was 0.014 eV (0.6% of their mean size) from canonical CCSD(T) on average, and at most 0.04 eV (3%), and bound every complex a little too weakly.", "charges_and_bond_orders": "Charges, Wiberg's bond orders (both in intrinsic atomic orbitals) and frontier levels are ωB97M-V's in SMD. Atoms are numbered by their lines in that point's own structure, and angles are in degrees.", "free_energies": "A free energy adds to each method's energy the zero-point and thermal terms of a rigid rotor and harmonic oscillator, with Grimme's free-rotor entropy for soft modes, at 1 mol/L. Each state is the lowest arrangement that was found for it, with no symmetry number or entropy of conformers, so values are for one bond. Changes of conformer and of hydrogen bonds, the moves of protons away from an intermediate's centre or within the reactants' and products' complexes, and a metal's uptake of water are all taken to be fast.", "barriers_and_rates": "The barrier is the largest rise in free energy along the path, from the separate reactants, their complex, or any intermediate that is reached before that rise's top. B3LYP-D4, with estimated thermal terms, judges which minima off the path are so reached. But where such a minimum seemed deep enough to raise the barrier, and its way in lay within about 30 kJ/mol of that top, ωB97M-V at 25 °C settles it for all methods. Every method's barrier is along the path that is lowest by ωB97M-V, which needn't be its own lowest. Rates are Eyring's, with no tunnelling or recrossing. The continuum is that of pure water at 25 °C at every temperature, which is a rough stand-in for a hot or concentrated bath, and its own entropy is counted in the energy. Bringing molecules together costs a gas's entropy here, so a barrier from the separate reactants probably grows too fast with temperature, by roughly 15 kJ/mol in 100 K, and these rates give no reliable activation energy."}, "known_errors": "These calculations missed their check against measurements, in every method. On 31 measured rates of molecules in water, ωB97M-V's barriers are 13 kJ/mol (17%) off on average, which is over a hundredfold in rate. It orders 49 of 53 clearly different pairs of molecules' rates rightly, but its differences are about as far off as the measured ones are large. Against 19 etch rates of Si, Ge and their compounds, each taken as one site's barrier, it's 27 kJ/mol (30%) off, and orders only 16 of 21 clear pairs rightly, so it doesn't predict selectivities. Its 22 activation energies are 30 kJ/mol (51%) too low on average. No molecule tested an oxidation, fluoride's attack on Si, or any bond of Si or Ge but Si–O, and nothing tested HfO₂, ZrO₂, a low-k film or any III–V compound but AlN. For bonds of Ge, ωB97M-V rightly makes SiGe slower than Si in TMAH, but with a barrier 40 kJ/mol (46%) too high. That of Ge in H₂O₂ is 57 (83%) too high, which wrongly makes it slower than Si there, though it really etches far faster. Water's own path also runs in such a bath, so a barrier above water's doesn't mean that this etchant slows the step. In our own tests, three new searches in place of the one, with an earlier and less thorough way of following them up, moved 102 barriers by 4 kJ/mol (6%) on average, 13 of them by over 10, and by at most 26. Converging and vibrating the structures again in a triple-zeta basis on every atom moved 21 smaller cases' barriers by 1.2 kJ/mol (1.4%) on average, and by at most 4. The forces leave out the grid's response. Adding it, on a finer grid, moved 34 structures' free energies by 0.3 kJ/mol on average (0.4% of a typical barrier), and by at most 3.", "separate_reactants": {"about": "The zero of every level is the cluster alone at 1 mol/L, and the etchant together with its waters at 1 mol/L, each in the continuum.", "cluster": {"centre": "Si2", "centre's_charge": 1.18, "centre's_neighbours": [{"atoms": "Si2–Ge5", "group": "GeH₃, which leaves", "length_ang": 2.391, "bond_order": 0.94, "charge": 0.19}, {"atoms": "Si2–O1", "group": "OH", "length_ang": 1.651, "bond_order": 0.79, "charge": -0.9, "hydrogen_bonds_accepted": 0, "angle_from_the_leaving_atom": 107}, {"atoms": "Si2–F3", "group": "F", "length_ang": 1.643, "bond_order": 0.59, "charge": -0.6, "hydrogen_bonds_accepted": 0, "angle_from_the_leaving_atom": 107}, {"atoms": "Si2–Ge4", "group": "GeH₃", "length_ang": 2.397, "bond_order": 0.93, "charge": 0.17, "angle_from_the_leaving_atom": 117}], "highest_filled_eV": -9.222, "lowest_empty_eV": 0.92}, "etchant_with_its_waters": {"molecules": "OH⁻ + 3 H₂O", "highest_filled_eV": -9.85}}, "mechanism": "associative: the centre takes a new group, and the bond breaks afterwards", "lowest_path_found": [{"point": "the reactants' complex", "molecules": "Ge₂SiH₆OF⁻ + 4 H₂O", "free_energy_at_25_C_kJ_per_mol": {"ωB97M-V": -21.1, "PBE0-D3(BJ)": -20.8, "r²SCAN-D4": -26.7, "LC-ωPBE-D3(BJ)": -14.7, "ωB97M-V in C-PCM": -29.6}, "energy_without_thermal_terms_by_ωB97M-V_kJ_per_mol": -90.7, "centre": "Si2", "centre's_charge": 1.21, "centre's_neighbours": [{"atoms": "Si2–Ge5", "group": "GeH₃, which leaves", "length_ang": 2.405, "bond_order": 0.89, "charge": 0.12}, {"atoms": "Si2–O1", "group": "O", "length_ang": 1.591, "bond_order": 0.98, "charge": -1.03, "hydrogen_bonds_accepted": 3, "angle_from_the_leaving_atom": 113}, {"atoms": "Si2–F3", "group": "F", "length_ang": 1.656, "bond_order": 0.56, "charge": -0.61, "hydrogen_bonds_accepted": 0, "angle_from_the_leaving_atom": 104}, {"atoms": "Si2–Ge4", "group": "GeH₃", "length_ang": 2.405, "bond_order": 0.89, "charge": 0.12, "angle_from_the_leaving_atom": 112}]}, {"point": "saddle 1", "what": "Between the two ends of its descents, Si2–O6 forms, H10 moves from O7 to O1 and H18 moves from O6 to O7.", "unstable_mode_per_cm": "609i", "that_mode_mostly_changes": ["O6–H18", "O7–H18"], "free_energy_at_25_C_kJ_per_mol": {"ωB97M-V": 22.3, "PBE0-D3(BJ)": 22.3, "r²SCAN-D4": 12.8, "LC-ωPBE-D3(BJ)": 27.1, "ωB97M-V in C-PCM": 11.5}, "energy_without_thermal_terms_by_ωB97M-V_kJ_per_mol": -42.1, "centre": "Si2", "centre's_charge": 1.21, "centre's_neighbours": [{"atoms": "Si2–Ge5", "group": "GeH₃, which leaves", "length_ang": 2.393, "bond_order": 0.91, "charge": 0.16}, {"atoms": "Si2–O1", "group": "OH", "length_ang": 1.644, "bond_order": 0.79, "charge": -0.94, "hydrogen_bonds_accepted": 0, "angle_from_the_leaving_atom": 115}, {"atoms": "Si2–F3", "group": "F", "length_ang": 1.662, "bond_order": 0.56, "charge": -0.62, "hydrogen_bonds_accepted": 0, "angle_from_the_leaving_atom": 103}, {"atoms": "Si2–Ge4", "group": "GeH₃", "length_ang": 2.394, "bond_order": 0.91, "charge": 0.16, "angle_from_the_leaving_atom": 118}, {"atoms": "Si2–O6", "group": "OH", "length_ang": 2.721, "bond_order": 0.1, "charge": -0.87, "hydrogen_bonds_accepted": 2, "angle_from_the_leaving_atom": 75}], "other_changing_bonds": [{"atoms": "O6–H18", "length_ang": 1.272, "bond_order": 0.38}, {"atoms": "O7–H10", "length_ang": 1.631, "bond_order": 0.15}, {"atoms": "O7–H18", "length_ang": 1.158, "bond_order": 0.48}]}, {"point": "intermediate 1", "what": "an adduct", "molecules": "Ge₂SiH₈O₂F⁻ + 3 H₂O", "free_energy_at_25_C_kJ_per_mol": {"ωB97M-V": -26.7, "PBE0-D3(BJ)": -17.3, "r²SCAN-D4": -21.8, "LC-ωPBE-D3(BJ)": -20.3, "ωB97M-V in C-PCM": -33.4}, "energy_without_thermal_terms_by_ωB97M-V_kJ_per_mol": -100.6, "centre": "Si2", "centre's_charge": 1.23, "centre's_neighbours": [{"atoms": "Si2–Ge5", "group": "GeH₃, which leaves", "length_ang": 2.408, "bond_order": 0.88, "charge": 0.12}, {"atoms": "Si2–O1", "group": "OH", "length_ang": 1.704, "bond_order": 0.68, "charge": -0.88, "hydrogen_bonds_accepted": 1, "angle_from_the_leaving_atom": 118}, {"atoms": "Si2–F3", "group": "F", "length_ang": 1.791, "bond_order": 0.42, "charge": -0.67, "hydrogen_bonds_accepted": 0, "angle_from_the_leaving_atom": 88}, {"atoms": "Si2–Ge4", "group": "GeH₃", "length_ang": 2.407, "bond_order": 0.88, "charge": 0.12, "angle_from_the_leaving_atom": 121}, {"atoms": "Si2–O6", "group": "OH", "length_ang": 1.796, "bond_order": 0.52, "charge": -0.87, "hydrogen_bonds_accepted": 2, "angle_from_the_leaving_atom": 94}]}, {"point": "saddle 2", "what": "Between the two ends of its descents, Si2–Ge5 breaks.", "unstable_mode_per_cm": "51i", "that_mode_mostly_changes": ["Si2–Ge5"], "free_energy_at_25_C_kJ_per_mol": {"ωB97M-V": -23.1, "PBE0-D3(BJ)": -13.5, "r²SCAN-D4": -19.1, "LC-ωPBE-D3(BJ)": 1.0, "ωB97M-V in C-PCM": -33.6}, "energy_without_thermal_terms_by_ωB97M-V_kJ_per_mol": -92.3, "centre": "Si2", "centre's_charge": 1.51, "centre's_neighbours": [{"atoms": "Si2–Ge5", "group": "GeH₃, which leaves", "length_ang": 3.17, "bond_order": 0.26, "charge": -0.33}, {"atoms": "Si2–O1", "group": "OH", "length_ang": 1.662, "bond_order": 0.72, "charge": -0.88, "hydrogen_bonds_accepted": 1, "angle_from_the_leaving_atom": 83}, {"atoms": "Si2–F3", "group": "F", "length_ang": 1.66, "bond_order": 0.55, "charge": -0.6, "hydrogen_bonds_accepted": 1, "angle_from_the_leaving_atom": 177}, {"atoms": "Si2–Ge4", "group": "GeH₃", "length_ang": 2.376, "bond_order": 0.91, "charge": 0.17, "angle_from_the_leaving_atom": 81}, {"atoms": "Si2–O6", "group": "OH", "length_ang": 1.664, "bond_order": 0.72, "charge": -0.87, "hydrogen_bonds_accepted": 1, "angle_from_the_leaving_atom": 83}]}, {"point": "intermediate 2", "what": "an intermediate with the bond broken and a new group on the centre", "molecules": "GeSiH₅O₂F + GeH₃⁻ + 3 H₂O", "free_energy_at_25_C_kJ_per_mol": {"ωB97M-V": -47.3, "PBE0-D3(BJ)": -41.1, "r²SCAN-D4": -49.3, "LC-ωPBE-D3(BJ)": -23.6, "ωB97M-V in C-PCM": -58.0}, "energy_without_thermal_terms_by_ωB97M-V_kJ_per_mol": -114.6, "centre": "Si2", "centre's_charge": 1.61, "centre's_neighbours": [{"atoms": "Si2–Ge5", "group": "GeH₃, which leaves", "length_ang": 4.278, "bond_order": 0, "charge": -0.36}, {"atoms": "Si2–O1", "group": "OH", "length_ang": 1.627, "bond_order": 0.79, "charge": -0.94, "hydrogen_bonds_accepted": 0, "angle_from_the_leaving_atom": 73}, {"atoms": "Si2–F3", "group": "F", "length_ang": 1.629, "bond_order": 0.6, "charge": -0.6, "hydrogen_bonds_accepted": 0, "angle_from_the_leaving_atom": 106}, {"atoms": "Si2–Ge4", "group": "GeH₃", "length_ang": 2.381, "bond_order": 0.9, "charge": 0.14, "angle_from_the_leaving_atom": 142}, {"atoms": "Si2–O6", "group": "OH", "length_ang": 1.635, "bond_order": 0.78, "charge": -0.9, "hydrogen_bonds_accepted": 1, "angle_from_the_leaving_atom": 42}]}, {"point": "saddle 3", "what": "Between the two ends of its descents, H10 moves from O1 to Ge5.", "unstable_mode_per_cm": "1334i", "that_mode_mostly_changes": ["O1–H10", "Ge5–H10"], "free_energy_at_25_C_kJ_per_mol": {"ωB97M-V": -39.8, "PBE0-D3(BJ)": -38.0, "r²SCAN-D4": -52.7, "LC-ωPBE-D3(BJ)": -22.8, "ωB97M-V in C-PCM": -50.3}, "energy_without_thermal_terms_by_ωB97M-V_kJ_per_mol": -93.5, "centre": "Si2", "centre's_charge": 1.6, "centre's_neighbours": [{"atoms": "Si2–Ge5", "group": "GeH₃, which leaves", "length_ang": 4.155, "bond_order": 0, "charge": -0.11}, {"atoms": "Si2–O1", "group": "OH", "length_ang": 1.607, "bond_order": 0.88, "charge": -0.99, "hydrogen_bonds_accepted": 1, "angle_from_the_leaving_atom": 40}, {"atoms": "Si2–F3", "group": "F", "length_ang": 1.637, "bond_order": 0.58, "charge": -0.6, "hydrogen_bonds_accepted": 0, "angle_from_the_leaving_atom": 107}, {"atoms": "Si2–Ge4", "group": "GeH₃", "length_ang": 2.385, "bond_order": 0.88, "charge": 0.11, "angle_from_the_leaving_atom": 143}, {"atoms": "Si2–O8", "group": "OH", "length_ang": 1.639, "bond_order": 0.76, "charge": -0.95, "hydrogen_bonds_accepted": 0, "angle_from_the_leaving_atom": 77}], "other_changing_bonds": [{"atoms": "O1–H10", "length_ang": 1.255, "bond_order": 0.37}, {"atoms": "Ge5–H10", "length_ang": 1.842, "bond_order": 0.55}], "other_imaginary_modes_counted_as_real_per_cm": ["6i"]}, {"point": "the products' complex", "molecules": "GeSiH₄O₂F⁻ + GeH₄ + 3 H₂O", "free_energy_at_25_C_kJ_per_mol": {"ωB97M-V": -123.2, "PBE0-D3(BJ)": -106.0, "r²SCAN-D4": -120.7, "LC-ωPBE-D3(BJ)": -113.0, "ωB97M-V in C-PCM": -125.9}, "energy_without_thermal_terms_by_ωB97M-V_kJ_per_mol": -183.2, "centre": "Si2", "centre's_charge": 1.6, "centre's_neighbours": [{"atoms": "Si2–Ge5", "group": "GeH₄, which leaves", "length_ang": 4.377, "bond_order": 0, "charge": 0.38}, {"atoms": "Si2–O1", "group": "O", "length_ang": 1.581, "bond_order": 1.0, "charge": -1.08, "hydrogen_bonds_accepted": 2}, {"atoms": "Si2–F3", "group": "F", "length_ang": 1.65, "bond_order": 0.56, "charge": -0.61, "hydrogen_bonds_accepted": 0}, {"atoms": "Si2–Ge4", "group": "GeH₃", "length_ang": 2.392, "bond_order": 0.85, "charge": 0.08}, {"atoms": "Si2–O6", "group": "OH", "length_ang": 1.649, "bond_order": 0.74, "charge": -0.95, "hydrogen_bonds_accepted": 0}]}], "barrier": {"at_25_C_kJ_per_mol": {"ωB97M-V": 43.4, "PBE0-D3(BJ)": 43.0, "r²SCAN-D4": 39.5, "LC-ωPBE-D3(BJ)": 41.9, "ωB97M-V in C-PCM": 41.1}, "range_over_the_methods_kJ_per_mol": 3.9, "that_range_as_percent_of_ωB97M-V's_barrier": 9, "by_ωB97M-V_it_runs": "from the reactants' complex to saddle 1", "its_parts_by_ωB97M-V_kJ_per_mol": {"energy_in_a_vacuum": 45.2, "the_continuum": 3.4, "zero_point_energy": -11.2, "thermal_enthalpy": -4.7, "minus_T_times_entropy": 10.7}, "the_same_rise_by_the_structures'_B3LYP-D4_kJ_per_mol": 47.4}, "rates": [{"celsius": 25, "barrier_by_ωB97M-V_kJ_per_mol": 43.4, "log10_of_the_rate_per_second_with_1_mol_per_L_of_etchant": {"ωB97M-V": 5.2, "PBE0-D3(BJ)": 5.3, "r²SCAN-D4": 5.9, "LC-ωPBE-D3(BJ)": 5.5, "ωB97M-V in C-PCM": 5.6}, "log10_of_the_dilute_rate_constant_from_the_separate_reactants_by_ωB97M-V_L_per_mol_s": 8.9}, {"celsius": 80, "barrier_by_ωB97M-V_kJ_per_mol": 44.9, "log10_of_the_rate_per_second_with_1_mol_per_L_of_etchant": {"ωB97M-V": 6.2, "PBE0-D3(BJ)": 6.3, "r²SCAN-D4": 6.8, "LC-ωPBE-D3(BJ)": 6.5, "ωB97M-V in C-PCM": 6.6}}], "net_reaction": {"about": "That bond's reaction with the neutral reagent, between separate molecules in the continuum with no explicit water, each at 1 mol/L but for water, which is pure. Against eight measured equilibria, ωB97M-V's net reactions are 28 kJ/mol (109%) too favourable for the four in which HF replaces a borate's OH, and 6 (47%) off on average for the rest.", "smiles": "O + O[Si](F)([GeH3])[GeH3] >> O[Si](O)(F)[GeH3] + [GeH4]", "free_energy_at_25_C_kJ_per_mol": {"ωB97M-V": -112.3, "PBE0-D3(BJ)": -96.6, "r²SCAN-D4": -110.6, "LC-ωPBE-D3(BJ)": -103.5, "CCSD(T)": -108.7, "ωB97M-V in C-PCM": -117.0}, "energy_without_thermal_terms_by_ωB97M-V_kJ_per_mol": -95.5}, "starts_in_the_search": 9020, "series": ["Si(GeH₃)–GeH₃, with OH or F on the centre, in which what changes is the number of F groups on the centre", "Si(GeH₃)(OH)F–GeH₃ with each etchant"], "structures_ang": {"the separate cluster": ["O -0.733 1.894 -0.470", "Si 0.083 0.459 -0.514", "F 0.905 0.418 -1.935", "Ge -1.405 -1.421 -0.550", "Ge 1.706 0.531 1.242", "H -1.538 2.001 -1.001", "H -0.617 -2.720 -0.807", "H -2.462 -1.249 -1.660", "H -2.124 -1.539 0.808", "H 0.994 0.594 2.606", "H 2.611 1.770 1.087", "H 2.579 -0.737 1.195"], "the reactants' complex": ["O -0.384 0.056 0.242", "Si -0.020 1.551 -0.163", "F -1.074 2.611 0.549", "Ge 2.141 2.219 0.655", "Ge -0.271 1.954 -2.520", "O -0.846 -3.442 0.925", "O -1.229 -1.857 -1.387", "O -2.276 -0.981 1.881", "O 1.229 -1.608 1.535", "H 1.244 -1.337 2.464", "H 3.261 1.394 -0.020", "H 2.448 3.710 0.379", "H 2.269 1.998 2.181", "H -1.712 1.665 -3.003", "H 0.061 3.412 -2.913", "H 0.674 1.039 -3.334", "H -0.067 -2.932 1.241", "H -0.895 -1.090 -0.835", "H -0.544 -2.000 -2.058", "H -1.028 -3.030 0.052", "H -1.627 -0.497 1.309", "H 0.660 -0.924 1.075", "H -2.015 -1.911 1.746"], "saddle 1": ["O 1.483 0.864 1.648", "Si 1.692 -0.556 0.845", "F 3.301 -0.820 1.168", "Ge 0.656 -2.468 1.847", "Ge 1.644 -0.372 -1.540", "O -0.937 -0.248 0.213", "O -0.798 2.021 1.050", "O -1.689 2.902 -1.416", "O -2.045 0.175 -2.140", "H 0.635 1.381 1.496", "H 0.032 -3.384 0.773", "H -0.470 -2.053 2.819", "H 1.667 -3.324 2.650", "H 0.842 -1.519 -2.187", "H 3.074 -0.425 -2.136", "H 1.015 0.964 -1.987", "H -1.511 -0.783 0.779", "H -0.956 0.935 0.679", "H -1.403 2.161 1.794", "H -1.846 2.010 -1.795", "H -1.372 2.697 -0.503", "H -1.617 -0.054 -1.253", "H -1.398 -0.104 -2.804"], "intermediate 1": ["O 2.111 0.083 0.643", "Si 0.866 0.441 -0.464", "F 2.041 0.282 -1.807", "Ge -0.368 -1.325 -1.538", "Ge 0.565 2.743 -1.101", "O -0.334 0.516 0.870", "O 1.670 -2.247 2.158", "O -1.116 -1.755 2.130", "O -2.879 1.088 -0.005", "H 2.973 -0.003 0.209", "H -1.701 -1.754 -0.870", "H 0.486 -2.616 -1.650", "H -0.731 -0.953 -3.000", "H 1.895 3.457 -1.467", "H -0.328 2.879 -2.363", "H -0.113 3.625 -0.018", "H -0.121 1.161 1.563", "H 1.886 -1.438 1.645", "H 0.691 -2.217 2.211", "H -1.565 -2.282 1.452", "H -0.874 -0.913 1.661", "H -3.089 0.336 -0.578", "H -1.966 0.893 0.320"], "saddle 2": ["O -0.191 0.940 -1.291", "Si 0.440 0.579 0.204", "F 1.823 -0.141 -0.365", "Ge 1.330 2.326 1.545", "Ge -2.280 1.859 1.208", "O -0.169 -0.778 0.950", "O -0.153 -1.076 -3.324", "O 0.009 -3.404 0.065", "O 1.771 -2.591 -1.904", "H -1.045 1.399 -1.261", "H 0.864 2.146 3.003", "H 2.881 2.364 1.538", "H 0.817 3.686 1.036", "H -3.257 2.474 0.110", "H -3.382 0.983 1.956", "H -2.323 3.096 2.205", "H -1.016 -0.627 1.401", "H 0.510 -1.678 -2.919", "H -0.218 -0.346 -2.675", "H 0.405 -3.937 0.771", "H -0.062 -2.497 0.440", "H 2.072 -1.779 -1.460", "H 1.175 -2.999 -1.232"], "intermediate 2": ["O -1.363 -1.624 0.436", "Si -1.404 -0.754 -0.938", "F -2.952 -0.890 -1.428", "Ge -0.029 -1.588 -2.693", "Ge -1.427 2.039 2.302", "O -1.074 0.830 -0.705", "O 0.594 -1.063 2.120", "O 1.552 1.612 -1.144", "O 2.552 -0.498 0.298", "H -0.626 -1.442 1.096", "H -0.646 -2.861 -3.307", "H 1.369 -1.944 -2.152", "H 0.135 -0.538 -3.809", "H -2.687 1.776 3.247", "H -0.387 1.289 3.271", "H -1.107 3.492 2.881", "H -1.260 1.257 0.206", "H 1.332 -0.824 1.503", "H 0.321 -0.219 2.530", "H 0.593 1.405 -1.062", "H 1.743 1.535 -2.091", "H 2.540 -1.253 -0.310", "H 2.233 0.263 -0.249"], "saddle 3": ["O -0.489 -0.143 -1.415", "Si -0.656 -1.646 -0.871", "F -0.578 -2.712 -2.110", "Ge -2.787 -1.948 0.158", "Ge 2.301 1.191 -1.561", "O -1.694 1.766 0.092", "O 0.570 2.058 1.619", "O 0.571 -2.152 0.090", "O 1.421 -0.511 2.025", "H 0.648 0.380 -1.511", "H -2.930 -0.993 1.364", "H -3.943 -1.634 -0.816", "H -2.992 -3.388 0.677", "H 3.536 0.308 -1.136", "H 2.519 2.420 -0.588", "H 2.862 1.818 -2.894", "H -2.384 1.311 0.600", "H -0.273 1.987 1.103", "H 1.215 2.393 0.973", "H -1.315 1.064 -0.499", "H 0.893 -1.532 0.803", "H 1.116 0.424 1.882", "H 2.389 -0.460 2.017"], "the products' complex": ["O 0.618 1.005 1.303", "Si 1.758 0.057 0.751", "F 3.170 0.289 1.571", "Ge 2.375 0.510 -1.516", "Ge -1.804 -0.609 -1.705", "O 1.508 -1.560 0.954", "O -1.721 0.155 2.093", "O -1.003 -2.399 1.562", "O -0.030 3.164 -0.103", "H 0.586 -1.880 1.139", "H 3.220 1.801 -1.635", "H 3.220 -0.626 -2.141", "H 1.147 0.703 -2.432", "H -2.028 -0.518 -3.226", "H -1.621 0.804 -1.131", "H -3.030 -1.274 -1.051", "H -0.567 2.825 -0.834", "H -1.377 -1.504 1.781", "H -0.815 0.511 1.816", "H -1.789 0.336 3.041", "H -1.481 -2.683 0.769", "H 0.217 2.346 0.420", "H -0.553 -1.454 -1.424"]}, "run_times": ["search by a learned potential (OrbMol-v2) plus a model of solvation, 3 runs (11 to 23 atoms): 122 to 1,048 s each on 16 vCPUs (AMD EPYC).", "convergence of saddles, with the descents to their ends, by B3LYP-D4 in C-PCM water, in PySCF, 3 runs (23 atoms): 691 to 830 s each on 8 vCPUs (AMD EPYC).", "relaxation of the lowest candidates by B3LYP-D4 in C-PCM water, in PySCF, 4 runs (23 atoms): 365 to 447 s each on 8 vCPUs (AMD EPYC, Intel Xeon).", "vibrations by B3LYP-D4 in C-PCM water, in PySCF, 8 runs (12 to 23 atoms): 107 to 716 s each on 16 vCPUs (AMD EPYC, Intel Xeon).", "relaxation of the lowest candidates by B3LYP-D4 in C-PCM water, in PySCF, 5 runs (3 to 12 atoms): 17 to 159 s each on 4 vCPUs (AMD EPYC, Intel Xeon).", "vibrations by B3LYP-D4 in C-PCM water, in PySCF, 4 runs (3 to 11 atoms): 7 to 152 s each on 4 vCPUs (AMD EPYC, Intel Xeon).", "search by a learned potential (OrbMol-v2) plus a model of solvation, 3 runs (3 to 10 atoms): 10 to 236 s each on 4 vCPUs (AMD EPYC).", "def2-TZVPD single points in PySCF, in four functionals in SMD water, and in ωB97M-V also in C-PCM and a vacuum, 12 runs (3 to 23 atoms): 18 to 855 s each on 4 vCPUs (AMD EPYC, Intel Xeon)."]}